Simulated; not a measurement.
{"reaction": "[Sn(OH)₂(H₂O)₄]²⁺ + 2 e⁻ ⇌ [Sn(OH)₂(H₂O)] + 3 H₂O", "what": "Reduction of Sn(IV) with only water's ligands, at a net charge of +2, to Sn(II), with no proton", "about": "An equilibrium in water at 25 °C and infinite dilution, of the sort that decides what wet etches, cleans and polishes dissolve and keep in solution. A complex here has one central atom, and is given in its lowest form found, with whatever number of bound waters that has. Ions and ligands are crossed to fill series, so many of these species would really precipitate, polymerise or react further, or form too slowly to be seen, and none of that is considered.", "series": ["Reduction of M(IV) with only water's ligands, at a net charge of +2, to M(II), with no proton", "Reduction of Sn(IV) with only water's ligands, at a net charge of q, to Sn(II), with no proton"], "method": {"solvent": "There are two models of the water, both inside a continuum. The fuller one gives each solute 12 explicit outer waters, beyond any that are bound to its centre. The other has no outer waters. The continuum has no hydrogen bonds, and hydrates small or highly charged ions too weakly, so without outer waters a reaction that neutralises charge is often too favourable by many powers of ten.", "structures": "The learned potential OrbMol-v2, with a cheap continuum and corrections from DFT, searched the number of bound waters, the donors, the protons' places, the shape and the conformation. The lowest forms were then relaxed in B3LYP-D4 by PySCF, in C-PCM water with SMD's radii, with def2-SVP on H to F, def2-TZVP on heavier atoms (less the main groups' f functions), and diffuse functions on N, chalcogens and halogens. They were ranked by their free energy in ωB97M-V, the main method, less 8 kJ/mol for each bound water, which is our estimate of its gain from outer waters. The lowest was given outer waters, as were any close second and any likely form with one or two more bound waters, which may last only among outer ones. The lowest of those was then taken, by that method and the potential's vibrations, or by DFT's own where those were in doubt. It's used in every method. The model with no outer waters uses the form from which that cluster was begun, which needn't be its own lowest. Except under its clusters, a species is described below as it is with no outer waters.", "outer_waters": "The learned potential searched about 250 arrangements of the outer waters on that form, and B3LYP-D4 relaxed the whole of the likeliest cluster in which the solute keeps its protons and ligands. Its vibrations are from one-sided differences of DFT's forces, less the potential's estimate of their anharmonic error. A solute X has the chemical potential of X(H₂O)₁₂, less that of (H₂O)₁₂ at a twelfth of the liquid's concentration. One minimum so stands for the liquid's many arrangements. Bound waters may come off as it relaxes, which leaves more than 12 outer ones, and those further ones are subtracted at water's own chemical potential. The solute's conformation isn't searched again among the waters, so it may keep an inner hydrogen bond that they would really open. A free ligand, or an ion with only water's ligands, usually has the mean of two or three independent searches. Any CCSD(T) value with outer waters is ωB97M-V's, plus what CCSD(T) changes in the reaction without them, in which each proton is for this counted as H₃O⁺ less H₂O. There is none if a species has another form among the waters.", "free_energies": "All methods share the terms for nuclear motion: a rigid rotor with B3LYP-D4's unscaled harmonic vibrations, from differences of its forces, with Grimme's free-rotor entropy for modes under about 100 cm⁻¹. Small imaginary wavenumbers, which waters' nearly free turns often give, count as real. The terms include the spin's multiplicity and the symmetry number, which for a complex and its clusters is that of its donors on the nearest ideal polyhedron, halved if it's chiral and its ligand isn't. A linear complex has the whole molecule's, if that is larger. Other forms, conformers and orbital degeneracy aren't counted. Solutes are at 1 mol/L, and water is the pure liquid.", "energies": "Final energies are single points by PySCF, in the def2-TZVPD basis with density fitting, in SMD's continuum of water at 25 °C, with SMD18's radii for Br and I and at least 2 Å for each metal. Elements past Kr have def2's scalar-relativistic core potentials, and there is no other relativity, no spin–orbit coupling and no counterpoise correction. The second continuum is C-PCM, with 1.2 times the van der Waals radii (1.32 Å for H, and at least 2.4 Å for metals) and no surface tensions. The values in a vacuum are on the same structures. There most ions with two or more negative charges don't bind their last electrons, which only the basis holds in. CCSD(T) is a composite estimate of its basis limit in a vacuum, with ωB97M-V's solvation energy added: Hartree–Fock in quadruple zeta, MP2's correlation extrapolated from triple and quadruple zeta (both by PySCF), and Psi4's DLPNO-CCSD(T) less its local MP2 in triple zeta, with its normal cut-offs, but for a tight one on pairs and looser ones on triples. The bases are jun-cc-pV(n+d)Z for H, B to F and Al to Cl, cc-pwCVnZ for the d block, and aug-cc-pwCVnZ less its highest diffuse shell for the heavier p block, with core potentials from Cu on. The d block's outer cores and the heavier p block's d shells are correlated, and other cores are frozen. On 14 small reactions of ours, the local approximation was 0.014 eV (0.6% of their mean size) from canonical CCSD(T) on average, and at most 0.04 eV (3%), and bound every complex a little too weakly.", "water": "With outer waters, a water molecule's chemical potential is the step from (H₂O)₁₂ to (H₂O)₁₃, by the means of about 16 searches of each. Without them, it's that of one molecule in the continuum, at 55.34 mol/L.", "protons": "With outer waters, the proton's chemical potential is calculated, as the step from (H₂O)₁₂ to H⁺(H₂O)₁₂. Without them it isn't calculated: its hydration free energy is −1112.5 kJ/mol, which Tissandier and colleagues derived from measurements (as given by Kelly, Cramer and Truhlar, J. Phys. Chem. B 111, 408).", "electrons": "The electron is at the standard hydrogen electrode, with H₂ gas at 1 bar calculated in the same method.", "properties": "Charges, spins and Wiberg's bond orders are of ωB97M-V's orbitals in SMD, in intrinsic atomic orbitals that are built on the free atoms' Hartree–Fock orbitals. The frontier levels are that calculation's too, where the lowest empty one is often a diffuse state, and the dipole is about the centre of mass.", "tests": "Of 464 species that were searched again with twice the starts, 13 came out over 14 kJ/mol lower with outer waters, which is 2.5 powers of ten in a constant, and 13 as much higher. The largest fall was 25 kJ/mol. Of 925 searches of outer waters on ions that had several, 1 ended over 25 kJ/mol above their middle one, or the lower of two. Such a stray is left out, but wouldn't be noticed in a complex with a ligand, which nearly always has only one. In 189 reactions with no outer waters, ωB97M-V/def2-QZVPPD was 2.9 kJ/mol from the main method on average (4.2% of their free energies' mean size). In 189 reactions with no outer waters, ωB97M-V by Psi4 was 0.9 kJ/mol from the main method on average (1.3% of their free energies' mean size).", "runs": "The runs below include those on rival forms, whose warnings needn't apply to the forms that are used."}, "results": [{"model": "with 12 outer waters", "equation": "[Sn(OH)₂(H₂O)₄]²⁺ + 2 e⁻ ⇌ [Sn(OH)₂(H₂O)] + 3 H₂O", "known_error": "Against 76 potentials that were measured, or follow from measured constants, ωB97M-V's values with 12 outer waters were 0.20 V off on average (34% of their mean size), with a mean error of +0.12. The other methods' average misses were: PBE0-D3(BJ) 0.19, r²SCAN-D4 0.31, CCSD(T) 0.08 (on 12). Between like-charged cases that differ only in the ion or the ligand, the 104 changes were off by 35% of their measured mean size, and 96% of the 83 of 0.2 V or more had the right sign. Within one oxidation state, the 46 changes were off by 14% of their measured mean size, and 100% of the 35 of 0.2 V or more had the right sign. The check of ωB97M-V, whose marks were 0.3 V, 50% and 85%, was passed. For the 4 with this ion, the mean error was −0.08. For the 47 with only water's ligands, the mean error was +0.14, with a standard deviation of 0.27. Too few have this case's charges to give an error for those.", "scatter": "Independent searches of one solute's outer waters scatter by about 6 kJ/mol, which here is a standard deviation of about 0.03 in the value.", "standard potential against the hydrogen electrode, in V": {"ωB97M-V": -0.07, "PBE0-D3(BJ)": 0.09, "r²SCAN-D4": -0.06, "CCSD(T)": -0.08}, "agreement": "The 4 methods differ in sign, and span 0.17. They share the structures and the model of the water, whose errors aren't in that spread."}, {"model": "with no outer waters", "equation": "[Sn(OH)₂(H₂O)₄]²⁺ + 2 e⁻ ⇌ [Sn(OH)₂(H₂O)] + 3 H₂O", "known_error": "Against 76 potentials that were measured, or follow from measured constants, ωB97M-V's values with no outer waters were 0.47 V off on average (83% of their mean size), with a mean error of +0.43. The other methods' average misses were: PBE0-D3(BJ) 0.36, r²SCAN-D4 0.27, LC-ωPBE-D3(BJ) 0.44, CCSD(T) 0.29 (on 12). Between like-charged cases that differ only in the ion or the ligand, the 104 changes were off by 29% of their measured mean size, and 99% of the 83 of 0.2 V or more had the right sign. Within one oxidation state, the 46 changes were off by 18% of their measured mean size, and 100% of the 35 of 0.2 V or more had the right sign. The check of ωB97M-V, whose marks were 0.3 V, 50% and 85%, was missed. For the 4 with this ion, the mean error was +0.70. For the 47 with only water's ligands, the mean error was +0.43, with a standard deviation of 0.37. Too few have this case's charges to give an error for those.", "standard potential against the hydrogen electrode, in V": {"ωB97M-V": 0.56, "PBE0-D3(BJ)": 0.48, "r²SCAN-D4": 0.38, "LC-ωPBE-D3(BJ)": 0.33, "CCSD(T)": 0.45}, "agreement": "The 5 methods agree in sign, and span 0.23, or 41% of ωB97M-V's value. They share the structures and the model of the water, whose errors aren't in that spread.", "in_another_continuum": {"ωB97M-V in C-PCM": 0.76}}], "free_energy's_parts_kJ_per_mol, with H₂ as the reductant": {"ωB97M-V energy in a vacuum": 1471.3, "ωB97M-V SMD solvation": 786.0, "the protons' cited hydration": -2225.1, "B3LYP-D4 nuclear motion, with spin and symmetry": -140.6, "total with no outer waters": -108.4, "ωB97M-V change to the model with outer waters": 122.3, "total with 12 outer waters": 13.9}, "species": [{"species": "[Sn(OH)₂(H₂O)₄]²⁺", "spin": "singlet", "coordination_number": 6, "shape": "octahedral", "opposite_each_other": ["H₂O and H₂O", "H₂O and H₂O", "OH and OH"], "bonds_to_the_centre": [{"donor": "OH", "B3LYP-D4_lengths_Å": [1.968, 1.969], "ωB97M-V_bond_orders": [0.71, 0.71]}, {"donor": "H₂O", "B3LYP-D4_lengths_Å": [2.165, 2.18, 2.187, 2.193], "ωB97M-V_bond_orders": [0.36, 0.35, 0.34, 0.34]}], "ωB97M-V_charges_e": {"Sn": 2.05, "OH, on average": -0.49, "H₂O, on average": 0.23}, "most_positive_proton": {"on": "O", "ωB97M-V_charge_e": 0.46, "B3LYP-D4_bond_length_Å": 0.975}, "ωB97M-V_levels_eV": {"highest filled": -11.912, "lowest empty": -0.281}, "ωB97M-V_dipole_D": 7.34, "ωB97M-V_SMD_solvation_energy_kJ_per_mol": -985.7, "CCSD_T1_diagnostic": 0.0128, "B3LYP-D4_zero_point_energy_kJ_per_mol": 330.6, "symmetry_number": 8, "searched": {"relaxations by the learned potential": 264, "constitutions ranked by DFT": 7, "forms that DFT began to relax": 6}, "other_forms": [{"form": "[Sn(OH)₂(H₂O)₅]²⁺", "spin": "singlet", "shape": "pentagonal bipyramidal", "donors": {"OH": 2, "H₂O": 5}, "free_energy_above_it_with_no_outer_waters_kJ_per_mol": {"ωB97M-V": 10.8, "PBE0-D3(BJ)": 15.4, "r²SCAN-D4": 8.3, "LC-ωPBE-D3(BJ)": 19.0}}], "B3LYP-D4_harmonic_wavenumbers_cm⁻¹": "55i 55 95 104 123 135 146 148 154 161 176 188 193 210 225 340 352 365 379 452 466 483 490 582 646 714 738 748 766 928 954 1575 1578 1586 1588 3686 3693 3697 3700 3758 3759 3763 3768 3771 3772", "B3LYP-D4_atoms_Å": "Sn 0.000 0.000 0.000; O 1.148 0.881 1.334; O 1.596 0.052 -1.493; O -1.225 -0.702 -1.371; O -0.668 1.969 -0.606; O -1.590 0.032 1.491; O 0.559 -2.014 0.662; H 1.995 0.414 1.439; H 1.570 -0.630 -2.190; H 2.514 0.095 -1.165; H -1.465 -1.629 -1.203; H -0.036 2.708 -0.524; H -1.099 2.048 -1.477; H -2.362 -0.544 1.339; H -1.330 -0.073 2.425; H 1.231 -2.071 1.368; H 0.815 -2.660 -0.024", "forms_compared_with_outer_waters": {"about": "Each is from its own search, and as DFT left it. Their free energies are by ωB97M-V and the learned potential's vibrations, and are unsure by about 10 kJ/mol. ", "forms": [{"form": "[Sn(OH)₂(H₂O)₄]²⁺", "spin": "singlet", "shape": "octahedral", "donors": {"OH": 2, "H₂O": 4}, "free_energy_kJ_per_mol": 0}, {"form": "[Sn(OH)₂(H₂O)₅]²⁺", "spin": "singlet", "shape": "pentagonal bipyramidal", "donors": {"OH": 2, "H₂O": 5}, "free_energy_kJ_per_mol": 34}]}, "its_clusters_with_outer_waters": [{"hydrogen_bonds_given_to_the_outer_waters": 10, "hydrogen_bonds_taken_from_them": 4, "ωB97M-V_charge_on_them_e": 0.68, "B3LYP-D4_bonds_to_the_centre_Å": {"OH": [1.996, 2.016], "H₂O": [2.133, 2.138, 2.158, 2.163]}, "ωB97M-V_chemical_potential_less_that_with_no_outer_waters_kJ_per_mol": -77.8}, {"hydrogen_bonds_given_to_the_outer_waters": 10, "hydrogen_bonds_taken_from_them": 4, "ωB97M-V_charge_on_them_e": 0.66, "B3LYP-D4_bonds_to_the_centre_Å": {"OH": [2.021, 2.026], "H₂O": [2.099, 2.123, 2.143, 2.156]}, "ωB97M-V_chemical_potential_less_that_with_no_outer_waters_kJ_per_mol": -82.0}], "the_first_cluster's_B3LYP-D4_atoms_Å": "Sn 0.000 0.000 0.000; O 1.317 0.872 1.221; O 1.250 0.310 -1.737; O -1.350 -0.745 -1.299; O -0.881 1.946 -0.309; O -1.311 -0.442 1.624; O 1.009 -1.858 0.320; H 1.360 1.840 1.077; H 1.053 -0.345 -2.459; H 2.240 0.271 -1.538; H -2.029 -1.291 -0.843; H -0.200 2.678 -0.249; H -1.397 2.008 -1.168; H -1.986 -1.132 1.362; H -0.847 -0.770 2.480; H 1.992 -1.769 0.528; H 0.903 -2.566 -0.423; O 0.136 -3.743 2.262; H 0.854 -4.340 2.523; H 0.544 -3.103 1.640; O -2.913 -2.224 0.471; H -3.869 -2.328 0.591; H -2.527 -3.132 0.380; O 3.522 3.084 -1.061; H 3.543 3.316 -2.002; H 3.663 2.112 -1.036; O -1.481 -4.508 0.163; H -0.936 -4.430 0.982; H -1.875 -5.394 0.185; O 3.776 0.284 -1.059; H 4.409 -0.058 -1.709; H 3.814 -0.334 -0.289; O -0.132 -1.360 3.730; H 0.796 -1.026 3.689; H -0.062 -2.297 3.444; O 0.654 -3.668 -1.442; H -0.179 -4.054 -1.089; H 0.418 -3.164 -2.251; O 0.177 -1.638 -3.301; H -0.598 -1.382 -2.739; H -0.107 -1.554 -4.224; O -2.321 1.547 -2.477; H -2.097 0.610 -2.266; H -1.899 1.728 -3.331; O 2.431 -0.393 3.241; H 2.031 0.209 2.552; H 2.887 0.181 3.874; O 3.528 -1.508 1.011; H 3.356 -1.174 1.926; H 4.095 -2.290 1.101; O 1.170 3.508 0.186; H 1.155 4.383 0.601; H 2.022 3.440 -0.323"}, {"species": "[Sn(OH)₂(H₂O)]", "spin": "singlet", "coordination_number": 3, "shape": "distorted trigonal pyramidal", "bonds_to_the_centre": [{"donor": "OH", "B3LYP-D4_lengths_Å": [2.079, 2.082], "ωB97M-V_bond_orders": [0.64, 0.64]}, {"donor": "H₂O", "B3LYP-D4_lengths_Å": [2.437], "ωB97M-V_bond_orders": [0.26]}], "ωB97M-V_charges_e": {"Sn": 1.11, "OH, on average": -0.62, "H₂O": 0.14}, "most_positive_proton": {"on": "O", "ωB97M-V_charge_e": 0.431, "B3LYP-D4_bond_length_Å": 0.973}, "ωB97M-V_levels_eV": {"highest filled": -8.997, "lowest empty": 0.815}, "ωB97M-V_dipole_D": 7.6, "ωB97M-V_SMD_solvation_energy_kJ_per_mol": -107.4, "CCSD_T1_diagnostic": 0.0168, "B3LYP-D4_zero_point_energy_kJ_per_mol": 127.3, "symmetry_number": 1, "searched": {"relaxations by the learned potential": 264, "constitutions ranked by DFT": 8, "forms that DFT began to relax": 7}, "other_forms": [{"form": "[Sn(OH)₂(H₂O)₂]", "spin": "singlet", "shape": "seesaw", "donors": {"H₂O": 2, "OH": 2}, "free_energy_above_it_with_no_outer_waters_kJ_per_mol": {"ωB97M-V": 9.6, "PBE0-D3(BJ)": 10.9, "r²SCAN-D4": 8.7, "LC-ωPBE-D3(BJ)": 12.0}}, {"form": "[Sn(OH)₂]", "spin": "singlet", "shape": "bent", "donors": {"OH": 2}, "free_energy_above_it_with_no_outer_waters_kJ_per_mol": {"ωB97M-V": 12.7, "PBE0-D3(BJ)": 10.9, "r²SCAN-D4": 15.8, "LC-ωPBE-D3(BJ)": 11.4}}], "B3LYP-D4_harmonic_wavenumbers_cm⁻¹": "71 112 129 194 203 222 270 430 453 481 535 730 763 1573 3727 3790 3792 3807", "B3LYP-D4_atoms_Å": "Sn 0.000 0.000 0.000; O -0.146 1.246 -1.661; O 2.349 0.616 0.204; O -0.367 1.713 1.120; H -0.083 0.741 -2.487; H 2.517 1.529 -0.088; H -0.446 1.506 2.064; H 2.947 0.063 -0.327", "forms_compared_with_outer_waters": {"about": "Each is from its own search, and as DFT left it. Their free energies are by ωB97M-V and the learned potential's vibrations, and are unsure by about 10 kJ/mol. ", "forms": [{"form": "[Sn(OH)₂(H₂O)]", "spin": "singlet", "shape": "trigonal pyramidal", "donors": {"OH": 2, "H₂O": 1}, "free_energy_kJ_per_mol": 0}, {"form": "[Sn(OH)₂(H₂O)₂]", "spin": "singlet", "shape": "seesaw", "donors": {"H₂O": 2, "OH": 2}, "free_energy_kJ_per_mol": 5}]}, "its_clusters_with_outer_waters": [{"hydrogen_bonds_given_to_the_outer_waters": 3, "hydrogen_bonds_taken_from_them": 5, "ωB97M-V_charge_on_them_e": -0.17, "B3LYP-D4_bonds_to_the_centre_Å": {"OH": [2.102, 2.125], "H₂O": [2.325]}, "ωB97M-V_chemical_potential_less_that_with_no_outer_waters_kJ_per_mol": 2.8}, {"hydrogen_bonds_given_to_the_outer_waters": 3, "hydrogen_bonds_taken_from_them": 4, "ωB97M-V_charge_on_them_e": -0.07, "B3LYP-D4_bonds_to_the_centre_Å": {"OH": [2.099, 2.1], "H₂O": [2.325]}, "ωB97M-V_chemical_potential_less_that_with_no_outer_waters_kJ_per_mol": -0.3}], "the_first_cluster's_B3LYP-D4_atoms_Å": "Sn 0.000 0.000 0.000; O -0.225 1.582 -1.401; O 2.158 0.775 0.380; O -0.525 1.399 1.479; H -0.292 1.231 -2.303; H 2.214 1.685 -0.020; H -0.301 1.047 2.369; H 2.980 0.303 0.047; O 0.407 0.396 3.969; H 0.167 0.935 4.738; H 1.335 0.656 3.754; O 5.426 0.302 2.234; H 6.076 1.012 2.346; H 4.587 0.660 2.612; O 1.905 3.169 -0.882; H 1.539 3.579 -0.058; H 1.121 2.685 -1.254; O -1.475 5.395 0.631; H -1.761 4.714 -0.027; H -2.088 5.266 1.386; O -2.315 3.296 -0.987; H -2.733 2.887 -0.194; H -1.545 2.699 -1.172; O 4.493 2.432 -1.661; H 5.127 3.090 -1.337; H 3.611 2.767 -1.380; O 2.596 3.890 3.297; H 1.830 3.960 2.670; H 2.242 4.145 4.162; O 0.637 3.826 1.440; H -0.084 4.462 1.210; H 0.195 2.930 1.466; O 2.904 1.163 3.031; H 2.857 2.140 3.178; H 2.596 1.045 2.102; O -3.144 4.715 2.809; H -4.011 5.129 2.940; H -2.722 4.738 3.683; O -3.108 2.191 1.461; H -3.144 3.016 1.986; H -2.164 1.882 1.527; O 4.550 -0.051 -0.390; H 4.964 0.074 0.497; H 4.672 0.811 -0.854"}], "run_times": ["a search by a learned potential (OrbMol-v2, with a cheap continuum), with single points by B3LYP-D4 in C-PCM water in PySCF, 3 runs (3 to 20 atoms): 18 to 172 s each on 8 vCPUs (AMD EPYC).", "relaxation of the likeliest forms by B3LYP-D4 in C-PCM water, in PySCF, 2 runs (14 to 20 atoms): 78 to 452 s each on 8 vCPUs (AMD EPYC).", "a search by a learned potential (OrbMol-v2, with a cheap continuum), with single points and forces by B3LYP-D4 in C-PCM water in PySCF, 2 runs (14 to 20 atoms): 109 to 152 s each on 8 vCPUs (AMD EPYC, Intel Xeon).", "relaxation of the likeliest forms by B3LYP-D4 in C-PCM water, in PySCF, 2 runs (3 to 11 atoms): 17 to 286 s each on 4 vCPUs (AMD EPYC).", "vibrations by B3LYP-D4 in C-PCM water, in PySCF, 5 runs (2 to 11 atoms): 5 to 216 s each on 4 vCPUs (AMD EPYC).", "def2-TZVPD single points in PySCF, in four functionals in SMD water, and in ωB97M-V also in C-PCM and a vacuum, 10 runs (2 to 20 atoms): 5 to 465 s each on 4 vCPUs (AMD EPYC, Intel Xeon).", "vibrations by B3LYP-D4 in C-PCM water, in PySCF, 2 runs (17 to 20 atoms): 206 to 500 s each on 16 vCPUs (AMD EPYC, Intel Xeon).", "a search of outer waters by a learned potential (OrbMol-v2, with a cheap continuum), 8 runs (44 to 56 atoms): 441 to 1,043 s each on 32 vCPUs (AMD EPYC, Intel Xeon).", "relaxation with outer waters by B3LYP-D4 in C-PCM water, in PySCF, 8 runs (44 to 56 atoms): 470 to 1,305 s each on 16 vCPUs (AMD EPYC, Intel Xeon).", "def2-TZVPD single points in PySCF, in three functionals in SMD water, 8 runs (44 to 56 atoms): 477 to 1,747 s each on 16 vCPUs (AMD EPYC, Intel Xeon).", "vibrations with outer waters by B3LYP-D4 in C-PCM water, in PySCF, 6 runs (44 to 53 atoms): 1,541 to 2,441 s each on 32 vCPUs (AMD EPYC, Intel Xeon).", "a search for forms with more bound waters by a learned potential (OrbMol-v2, with a cheap continuum), with single points by B3LYP-D4 in C-PCM water in PySCF (14 atoms): 38 s on 8 vCPUs (AMD EPYC).", "relaxation by B3LYP-D4 in C-PCM water, in PySCF (2 atoms): 17 s on 4 vCPUs (AMD EPYC)."]}